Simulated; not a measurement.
{"formula": "CuInCr4Se8", "space_group": "F-43m", "property": "phonon spectrum", "method": {"name": "harmonic phonons by finite displacements in r²SCAN", "program": "The DFT code for the forces and phonopy 4.13 for the interpolation, with our own scripts for the force constants and sums", "known_error": "In our tests of r²SCAN on magnetic insulators, mostly with a U, the highest optical frequency at Γ, without any longitudinal shift, was typically 1% from the measured one and at worst 35% (17 crystals), and the entropy, which lacks the spins' part, up to 22% too low (4)."}, "notes": ["The force constants are from frozen waves at 3 distinct wavevectors, on a superlattice that is at least 15 Å across.", "The sums over the modes are given whether or not the crystal survives to each temperature, and leave out anharmonicity, thermal expansion and the spins' part.", "An instability between the calculated wavevectors could be missed, as could a weak one to a uniform strain.", "The Debye temperature is that of a Debye spectrum with the same mean frequency, and can lie far from the usual one, which rests on the sound waves.", "The dispersion's lines are in the reciprocal axes of the conventional cell, and run from Γ up to the wave that doubles the primitive cell. A point with * is interpolated, which is least sure for the lowest branches, and can make a real mode imaginary. Without the LO–TO splitting, its longitudinal modes may be too low at ζ = 0, and any interpolated point is less sure.", "The remaining notes are on the crystal's structure and ground state.", "r²SCAN can choose the wrong magnetic order, or give one to a crystal that really has none."], "caution": "Some of these results are doubtful; see the notes after them.", "values": {"has_imaginary_modes": false, "highest_frequency_cm-1": 292, "optical_frequencies_at_gamma_cm-1": [87, 87, 87, 95, 95, 95, 96, 96, 96, 140, 140, 140, 147, 147, 149, 149, 161, 161, 161, 178, 178, 178, 204, 228, 228, 228, 231, 231, 233, 237, 237, 237, 262, 262, 262, 284, 284, 284, 292], "frequencies_at_zone_boundary_cm-1": {"L": [50, 50, 69, 69, 86, 90, 90, 96, 102, 118, 122, 125, 125, 126, 126, 149, 149, 149, 151, 151, 164, 164, 173, 177, 177, 203, 208, 224, 224, 232, 234, 234, 247, 247, 250, 257, 257, 268, 268, 271, 285, 291], "X": [65, 65, 74, 74, 94, 94, 97, 97, 116, 116, 116, 117, 122, 122, 132, 132, 149, 150, 151, 152, 166, 166, 176, 176, 178, 196, 205, 223, 223, 232, 233, 244, 244, 252, 255, 257, 260, 260, 270, 270, 270, 282]}, "dispersion_cm-1": {"(ζ, 0, 0)": {"ζ = 0": [0, 0, 0, 87, 87, 87, 95, 95, 95, 96, 96, 96, 140, 140, 140, 147, 147, 149, 149, 161, 161, 161, 178, 178, 178, 204, 228, 228, 228, 231, 231, 233, 237, 237, 237, 262, 262, 262, 284, 284, 284, 292], "ζ = 1/2*": [40, 40, 67, 83, 83, 91, 93, 93, 97, 104, 105, 105, 134, 141, 141, 143, 149, 150, 150, 161, 161, 162, 174, 177, 177, 202, 213, 226, 226, 230, 235, 236, 240, 240, 246, 262, 262, 267, 278, 278, 278, 287], "ζ = 1": [65, 65, 74, 74, 94, 94, 97, 97, 116, 116, 116, 117, 122, 122, 132, 132, 149, 150, 151, 152, 166, 166, 176, 176, 178, 196, 205, 223, 223, 232, 233, 244, 244, 252, 255, 257, 260, 260, 270, 270, 270, 282]}, "(ζ, ζ, 0)": {"ζ = 0": [0, 0, 0, 87, 87, 87, 95, 95, 95, 96, 96, 96, 140, 140, 140, 147, 147, 149, 149, 161, 161, 161, 178, 178, 178, 204, 228, 228, 228, 231, 231, 233, 237, 237, 237, 262, 262, 262, 284, 284, 284, 292], "ζ = 1/2*": [47, 58, 71, 81, 89, 91, 93, 96, 99, 100, 106, 123, 125, 138, 144, 145, 146, 149, 151, 152, 157, 166, 173, 177, 179, 202, 207, 224, 226, 232, 234, 234, 245, 248, 249, 256, 263, 267, 270, 274, 283, 285], "ζ = 1": [65, 65, 74, 74, 94, 94, 97, 97, 116, 116, 116, 117, 122, 122, 132, 132, 149, 150, 151, 152, 166, 166, 176, 176, 178, 196, 205, 223, 223, 232, 233, 244, 244, 252, 255, 257, 260, 260, 270, 270, 270, 282]}, "(ζ, ζ, ζ)": {"ζ = 0": [0, 0, 0, 87, 87, 87, 95, 95, 95, 96, 96, 96, 140, 140, 140, 147, 147, 149, 149, 161, 161, 161, 178, 178, 178, 204, 228, 228, 228, 231, 231, 233, 237, 237, 237, 262, 262, 262, 284, 284, 284, 292], "ζ = 1/4*": [30, 30, 65, 81, 81, 91, 92, 92, 94, 99, 108, 108, 137, 137, 145, 148, 148, 149, 149, 152, 164, 164, 175, 177, 177, 203, 215, 226, 226, 232, 232, 235, 241, 241, 244, 261, 261, 270, 277, 277, 284, 291], "ζ = 1/2": [50, 50, 69, 69, 86, 90, 90, 96, 102, 118, 122, 125, 125, 126, 126, 149, 149, 149, 151, 151, 164, 164, 173, 177, 177, 203, 208, 224, 224, 232, 234, 234, 247, 247, 250, 257, 257, 268, 268, 271, 285, 291]}}, "density_of_states": {"bin_width_cm-1": 20, "percent_of_modes": [0, 1, 3, 6, 12, 6, 8, 13, 11, 0, 4, 12, 10, 10, 4]}, "mean_frequency_cm-1": 173, "mean_frequency_by_element_cm-1": {"Cu": 110, "In": 131, "Cr": 223, "Se": 160}, "debye_temperature_of_the_mean_frequency_K": 331, "widest_gap_cm-1": 16, "branch_groups": [{"branches": 22, "range_cm-1": [0, 167], "kinetic_energy_percent": {"Se": 67, "Cu": 12, "Cr": 11}}, {"branches": 3, "range_cm-1": [173, 180], "kinetic_energy_percent": {"Se": 84}}, {"branches": 17, "range_cm-1": [196, 292], "kinetic_energy_percent": {"Cr": 55, "Se": 40}}], "zero_point_energy_meV_per_atom": 32.1, "vibrational_free_energy_meV_per_atom": {"50 K": 32, "100 K": 28, "200 K": 10, "298 K": -19, "600 K": -151, "1000 K": -385}, "vibrational_entropy_J_per_K_mol_atoms": {"50 K": 3.1, "100 K": 10.7, "200 K": 23.7, "298 K": 32.8, "600 K": 49.6, "1000 K": 62.2}, "isochoric_heat_capacity_J_per_K_mol_atoms": {"50 K": 6.7, "100 K": 15.3, "200 K": 21.7, "298 K": 23.4, "600 K": 24.5, "1000 K": 24.8}, "isochoric_specific_heat_at_298_K_J_per_g_K": 0.321, "mean_on_site_force_constant_N_per_m": {"Cu": 50, "In": 147, "Cr": 166, "Se": 135}, "rms_displacement_along_one_axis_at_298_K_Å": {"Cu": 0.113, "In": 0.09, "Cr": 0.082, "Se": 0.085}, "rms_displacement_along_one_axis_at_0_K_Å": {"Cu": 0.051, "In": 0.038, "Cr": 0.042, "Se": 0.04}}, "structure": {"cell": {"a": 10.637}, "sites": [["Cu", "4a", 0, 0, 0], ["In", "4c", 0.25, 0.25, 0.25], ["Cr", "16e", 0.6295, 0.6295, 0.6295], ["Se", "16e", 0.3892, 0.3892, 0.3892], ["Se", "16e", 0.8667, 0.8667, 0.8667]], "relaxed_in": "r²SCAN", "starting_structure": "a calculated one from the Materials Project"}, "ground_state": {"method": "r²SCAN", "program": "dft", "energy_above_hull_meV_per_atom": 0, "magnetic_order": "ferromagnetic"}, "notes_on_the_results": {"notes": ["With so small a gap the electrons are smeared by 0.15 eV, as a metal's are, which can put some of them across it.", "The band gap in r²SCAN is too small for Born charges, so the LO–TO splitting is left out near Γ, and the top of each band of modes may be too low. So may the highest frequency, and any gap between the bands may be too wide or not be real.", "The zone's boundary is listed only where a wave doubles the cell. The softest mode there has 64% of its kinetic energy on Se, 21% on Cr and 12% on In, and moves the atoms mostly across the wavevector.", "The forces are those of its calculated ferromagnetic order at 0 K.", "The remaining notes are on the crystal's structure and ground state.", "The gap depends on the magnetic order: on the k-points of the final runs in r²SCAN, an order with opposed spins at +7.5 meV per Cr has a gap about 0.6 eV wider than the given order's.", "Calculated moments can open a gap as narrow as this crystal's in one that is really a metal, as r²SCAN's do in TaSe₂, though a real gap may also be wider."]}, "run_times": {"this_property": ["r²SCAN single point, 25 runs (spin-polarised): from 29 s (14 atoms, 8×8×8 k-mesh) to 9.2 min (28 atoms, 256 k-points) on 16 vCPUs, summing to 2.4 h.", "phonopy, phonon spectrum and thermal properties from given force constants (14 atoms): 2 s on 4 vCPUs (Intel Xeon).", "phonopy, phonon density of states from given force constants (14 atoms): 1 s on 4 vCPUs (Intel Xeon).", "phonopy, phonon dispersion from given force constants (14 atoms): 1 s on 4 vCPUs (Intel Xeon).", "Together these used 39 vCPU-hours."]}}